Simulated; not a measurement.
{"fragment": "SiHF", "formula": "SiHF", "face": "tetragonal MoSi₂(110)", "about": "Part of a network of reactions for the thermal atomic layer deposition of MoSi2 on itself. The slab was cut from the crystal at rev-vdW-DF2's lattice (a = 3.215, c = 7.867 Å), and is 6.8 Å thick, with its lowest 50% of atoms held and Mo and Si outermost. In rev-vdW-DF2 its surface energy is 8% above that of the lowest face that was tried, (112), at chemical potentials midway between those of the film's equilibria with its two neighbouring solids. In rev-vdW-DF2's tests of this slab with Cl, CO and an adatom, a finer k-mesh than the energies' moved an energy of adsorption by up to 0.005 eV (0.2%), a wider cell (where the site was the same) by 0.007 eV (0.3%), and more held layers by 0.04 eV (2.1%), where the percentages are of those energies' mean size. The film is taken to be this form of the crystal, though it may grow in another, or be amorphous.", "method": "Plane-wave PAW DFT. rev-vdW-DF2 made the structures and vibrations, from starts that learned potentials proposed, and r²SCAN+rVV10, optB88-vdW and RPBE are single points on those structures. optB88-vdW is close kin to rev-vdW-DF2, so their agreement shows little, and RPBE has no dispersion, so it binds large fragments too weakly. A star marks what is adsorbed. Each fragment is alone in its cell on a clean face, where a film that grows is crowded and rough. Energies are electronic, with no zero-point energy unless they say so. The slab is Mo28Si56, with its lowest 42 atoms held, in a cell of 1.25 nm² by 22.5 Å, with a dipole correction. Its k-mesh is 2×2 shifted for structures and 3×3 for energies, which are extrapolated from a Gaussian smearing of 0.2 eV. Each energy had a search for lower electronic states. rev-vdW-DF2's also tested for a magnet, and the other methods have spin only where it found one. Free molecules and solids were relaxed in rev-vdW-DF2 too, in cells and meshes of their own, and each method has one cutoff for them and the slab. Atoms count as bonded within 1.22 times the sum of their covalent radii plus 0.1 Å, and hollows of different stacking aren't told apart. Wavenumbers are with the slab held still, so by the reduced mass the stretch of a bond to one of its atoms is too low, by up to about half where that atom is much the lighter.", "search": "The learned potential PET-MAD relaxed 40 starts, which were made by docking it at random sites. It then tried 16 changes to the lowest. Another learned potential relaxed 96 more starts. DFT relaxed 5 of the proposed structures.", "known_errors": ["Against 9 binding energies of H, O and small molecules on Ru, Rh and Ir, derived from measurements, the mean absolute error was 0.33 eV (29% of the mean size) in rev-vdW-DF2, 0.49 (43%) in r²SCAN+rVV10, 0.33 (29%) in optB88-vdW and 0.29 (25%) in RPBE. In rev-vdW-DF2, all of them were too strong. RPBE's error is mostly that of NH₃ and two alkanes, which it binds too weakly or not at all. In rev-vdW-DF2, 7 differences between them of over 0.2 eV (0.61 on average) were 25% off, and 100% had the right sign. So rev-vdW-DF2 missed our pass mark (0.2 eV and 25%, with differences under 50% off and 85% right in sign). Trends between faces are barely tested. No measured case had a halogen, a precursor or a large ligand, or was on Mo or a compound.", "A random 75 early fragments were searched again, about three times as hard and from another seed. In rev-vdW-DF2 that found a state over 0.1 eV lower (3% of a mean formation energy) in 6 of them, by at most 0.8 eV. The larger ones among them had had about 50 to 65 starts on PET-MAD, where later ones have 112."], "formation_energy_eV": {"reaction": "HF(g) + SiH4(g) → SiHF* + 2 H2(g)", "rev-vdW-DF2": -2.08, "r²SCAN+rVV10": -2.22, "optB88-vdW": -2.01, "RPBE": -1.51, "range": "0.71 eV, 36% of their mean size (0.21 eV without RPBE)", "signs": "agree"}, "in_rev-vdW-DF2": {"bonded": "Si to 2 Mo and 2 Si; H to 1 Mo", "bonds_to_the_slab_Å": {"Si2–Si(s)": [2.27, 2.27], "Si2–Mo(s)": [2.59, 3.17], "H3–Mo(s)": [1.84]}, "own_bonds_Å": {"F1–Si2": 1.61, "Si2–H3": 1.78}, "bader_charge_e": -0.45, "bader_charges_e": {"F1": -0.86, "Si2": 0.87, "H3": -0.46}, "work_function_eV": {"clean": 4.45, "with_it": 4.75}, "d_band_centre_of_the_bonded_atoms_when_clean_eV": -0.11, "largest_move_of_a_slab_atom_Å": 0.23, "wavenumbers_cm-1": "94 110 216 290 316 440 832 857 1512", "poses_and_their_eV_above_it_on_the_structures_mesh": [["Si to 2 Mo and 2 Si; H to 1 Mo", 0.0], ["Si to 1 Mo and 2 Si", 0.26], ["Si to 2 Mo and 2 Si; H to 1 Mo", 0.28]], "structure_Å": "F1 0.00 0.00 3.27; Si2 -0.04 -0.17 1.67; H3 -0.38 -1.91 1.80; Si(s) 1.50 -0.02 0.01; Si(s) -1.41 0.54 0.01; Mo(s) -0.41 -2.09 -0.03; Mo(s) 0.47 2.44 -0.06"}, "run_times": ["a search for a fragment's poses with the learned potential PET-MAD (87 atoms): 181 s on 16 vCPUs (Intel Xeon).", "relaxations with a learned potential, and not DFT (87 atoms): 21 s on one shared H100.", "rev-vdW-DF2 relaxation of a slab, 6 runs (84 to 87 atoms): 23 to 175 s each on 16 vCPUs (AMD EPYC, Intel Xeon).", "rev-vdW-DF2 single point on a slab, with a search for lower electronic states, 3 runs (84 to 87 atoms): 35 to 453 s each on 16 vCPUs (AMD EPYC, Intel Xeon).", "r²SCAN+rVV10 single point on a slab, with a search for lower electronic states, 2 runs (84 to 87 atoms): 215 to 251 s each on 16 vCPUs (Intel Xeon).", "optB88-vdW single point on a slab, with a search for lower electronic states, 2 runs (84 to 87 atoms): 39 to 63 s each on 16 vCPUs (AMD EPYC, Intel Xeon).", "RPBE single point on a slab, with a search for lower electronic states, 2 runs (84 to 87 atoms): 33 to 101 s each on 16 vCPUs (AMD EPYC, Intel Xeon).", "rev-vdW-DF2 force constants of an adsorbate by finite differences in the DFT code (87 atoms): 428 s on 16 vCPUs (Intel Xeon)."]}